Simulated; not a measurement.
{"formula": "La2Pd6AuB", "space_group": "C2/m", "property": "electric field gradients and quadrupole couplings", "method": {"name": "r²SCAN", "program": "our DFT code", "known_error": "These runs use's own PAW data, which differ from the ground state's."}, "notes": ["The gradients are for atoms at rest. Vzz is the tensor's principal value of largest size. A coupling is the size of eQVzz/h, for the isotope's tabulated quadrupole moment Q (Stone, IAEA, INDC(NDS)-0833, 2021). A site's number counts its element's sites in the structure's order.", "Spin–orbit coupling is left out, which can move the gradients at and beside Au. In our tests it moved some heavy elements' by next to nothing, and Bi's in Bi₂Se₃ by over half."], "caution": "Some of these results are doubtful; see the notes after them.", "structure": {"cell": {"a": 9.766, "b": 5.726, "c": 7.467, "beta": 114.28}, "sites": [["La", "4i", 0.264, 0, 0.8242], ["Pd", "4i", 0.2786, 0, 0.2999], ["Pd", "8j", 0.0439, 0.243, 0.3343], ["Au", "2a", 0, 0, 0], ["B", "2d", 0, 0.5, 0.5]], "relaxed_in": "r²SCAN", "starting_structure": "a calculated one from the Alexandria database"}, "values": {"sites": {"La": {"Vzz_1e21_V_per_m2": 3.68, "asymmetry": 0.49, "isotope": "139La", "quadrupole_coupling_size_MHz": 18.4, "highest_NQR_line_MHz": 3.83}, "Pd1": {"Vzz_1e21_V_per_m2": 11.2, "asymmetry": 0.99, "isotope": "105Pd", "quadrupole_coupling_size_MHz": 179, "highest_NQR_line_MHz": 47.5}, "Pd2": {"Vzz_1e21_V_per_m2": 10.7, "asymmetry": 0.91, "isotope": "105Pd", "quadrupole_coupling_size_MHz": 171, "highest_NQR_line_MHz": 45.9}, "Au": {"Vzz_1e21_V_per_m2": -39.7, "asymmetry": 0.16, "Vzz_axis": "at 32° to its shortest bond (to Pd)", "isotope": "197Au", "quadrupole_coupling_size_MHz": 525, "highest_NQR_line_MHz": 264}, "B": {"Vzz_1e21_V_per_m2": -0.26, "asymmetry": 0.28, "isotope": "11B", "quadrupole_coupling_size_MHz": 0.253, "highest_NQR_line_MHz": 0.128}}}, "ground_state": {"method": "r²SCAN", "program": "our DFT code", "energy_above_hull_meV_per_atom": 34, "magnetic_order": "none"}, "notes_on_the_results": {"notes": ["By Löwdin's projections in our DFT code, Au's d orbitals hold 9.66 electrons, and dxy + dx²−y² − (dxz + dyz)/2 − dz² is +0.03, with z along the axis of Vzz. These counts move charge from anions to cations, so they compare only between sites with like neighbours, and to about 0.03 electron. A positive imbalance makes Vzz more positive, but uneven p orbitals, which aren't counted, often outweigh it.", "The gradient at Pd1 and Pd2 is what is left of large parts that cancel. In our repeats of gradients over 0.3 × 10²¹ V/m² that passed our other checks, our DFT code's and VASP's sizes differed by over a quarter at 3 of 36 sites of Pd.", "The gradient at Au is less sure than the known error says. Those of linear gold(I) were 11 to 38% too small, and those of square-planar gold(III) up to 1.9 mm/s off, most of all where the measured one is near zero.", "At La, Pd1, Pd2 and B, a coarser mesh of k-points may change the gradient by up to a quarter, or by 0.04 × 10²¹ V/m² where it is small.", "Where the asymmetry is near 1, Vzz's sign and axis say little."]}, "run_times": {"this_property": ["Our DFT code, r²SCAN single point with electric field gradients (10 atoms, 2,160 k-points): 42 s on 16 vCPUs (Intel Xeon).", "Our DFT code, r²SCAN single point with electric field gradients on a coarser k-mesh as a check (10 atoms, 968 k-points): 3.1 min on 4 vCPUs (Intel Xeon).", "Our DFT code, r²SCAN single point (10 atoms, 486 k-points): 20 s on 16 vCPUs (AMD EPYC).", "Together these used 29 vCPU-minutes."]}}